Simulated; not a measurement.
{"material": "A free film of monoclinic (P2₁/c) HfO2 with (001) faces, 6 layers of cations thick, in a 2×1 cell, at its crystal's own lattice, bare, doped with 1 × (2 In for Hf and 1 O vacancy) in the cell", "series": ["A free film of HfO2, 6 layers of cations thick, with 4 in each, at its crystal's own lattice, doped with 1 × (2 In for Hf and 1 O vacancy) in the cell. What changes is the phase and its face.", "A free film of monoclinic (P2₁/c) HfO2 with (001) faces, 6 layers of cations thick, in a 2×1 cell, at its crystal's own lattice, bare, doped with 1 × (a dopant's neutral group) in the cell. What changes is the dopant.", "A free film of a compound in the phase monoclinic (P2₁/c) with (001) faces, 6 layers of cations thick, in a 2×1 cell, at its crystal's own lattice, bare, doped with 1 × (2 In for the host's cation and 1 O vacancy) in the cell. What changes is the compound."], "method": "Plane-wave PAW DFT in VASP 6.6.1, with static nuclei and a 600 eV cutoff, on a neutral periodic film of Hf22In2O47 with 14 Å of vacuum and a dipole correction. It was cut from the crystal's r²SCAN+rVV10 structure (indexed on a cell of 5.087, 5.183 and 5.249 Å at 90.0°, 99.3° and 90.0°), with a face of 10.174 × 5.183 Å at 90.0°. Energies are on a 1×2 k-mesh that is shifted off Γ. Levels are on a 1×2 one with Γ, which can miss a band's edge, and so are HSE06's energies, as differences from r²SCAN+rVV10's. One-shot HSE06 is HSE06's energy and levels on r²SCAN+rVV10's orbitals, without self-consistency. There is no vibrational energy, substrate or electrode. The cell has 24 cation sites, 4 in each layer, so the dopants aren't dilute. At each depth the learned potential PET-MAD, with an electrostatic term of ours, searched their sites and surroundings, from the undoped film's r²SCAN+rVV10 structure. The dopants stay in the named layers of cations, or for an anion beside them, and anything that only balances their charge may lie about a layer further. The middle is only 2 layers under a face's, so it isn't the bulk. It is both central layers, which dopants may share, so the sign of the vacuum's step there can depend on which the search took. r²SCAN+rVV10 relaxed the lowest few, with every atom free and steps from PET-MAD, and the other functionals' values are single points on the lowest that keeps the phase, or failing that the lowest. For the solution energy the undoped film takes up 2 cations of bixbyite In2O3 and gives off 2 cations of monoclinic HfO2. By our own mark, a doped film keeps its phase if the bonds of the half of its cations that lie furthest from the dopants are, as vectors, within 0.16 Å of the undoped film's on average.", "known_errors": ["r²SCAN+rVV10's segregation energies, against 4 estimated from annealed surfaces (Y in ZrO2 and Al2O3, Ca in MgO and Mg in Al2O3): 143% off on average (our mark is 50%), and 3 are too large in size; 4 of 4 have the right sign. This missed our marks. Their trends across dopants, and the solution energies, are unchecked.", "The crystals' ionisation energies in HSE06, one-shot or self-consistent, against 9 from photoemission on oxides and GaN: 7% off on average (our mark is 10%), and 3 are too large in size; the changes between them are 71% off (mark 50%), and 24 of 27 go the right way. This missed our marks.", "A search with twice the effort, from another seed, found a lower form, by over 0.05 eV a cell, in 3 of 35 of the dopants' depths that keep their phase. The largest gain was 1.05 eV a cell, or 70% of their mean solution energy.", "In PBEsol, Quantum ESPRESSO's energies for each area differ from VASP's by 1.1% on average, in 82 of our bare films.", "On average over the 348 of our bare HfO2 films that had both, one-shot HSE06 differs from self-consistent HSE06 by 0.3% in the energy for each area, +0.05 eV (+0.6%) in the ionisation energy and +0.13 eV (+2.5%) in the gap.", "Another code, our DFT code, with its own PAW files, puts the polar, antipolar and tetragonal crystals' r²SCAN+rVV10 energies over the monoclinic's within 2.1 meV per cation of VASP's, and within 3.5%.", "A dopant's own empty level may be further off. One-shot gaps are wider than self-consistent ones by 10% in TiO2, 32% in CeO2, and within 5% of them in our other compounds that had both.", "A doped film often has several nearly tied forms, and which is lowest can change the vacuum's step by 1 eV, or as much as its whole size."], "doubts": ["Some of these results are doubtful; see the notes after them."], "thickness_at_the_crystal's_density_nm": 1.55, "segregation_energy_eV_per_In": {"about": "The film's energy with the dopants there, over that with them in its middle.", "in the top layer": {"r²SCAN+rVV10": -1.054, "r²SCAN": -0.989, "PBEsol": -1.021, "LDA": -1.16, "one-shot HSE06": -1.004, "methods_agree_on_the_sign": "yes"}, "in the second layer": {"r²SCAN+rVV10": -0.55, "r²SCAN": -0.553, "PBEsol": -0.57, "LDA": -0.558, "one-shot HSE06": -0.598, "methods_agree_on_the_sign": "yes"}}, "about_the_edges": "Against the vacuum beside each face. The film's own edges are its last filled and first empty levels, wherever in the film they lie.", "the_undoped_film's_own_edges_eV": {"r²SCAN+rVV10": {"top": {"ionisation_energy": 7.4, "electron_affinity": 3.22}, "bottom": {"ionisation_energy": 7.4, "electron_affinity": 3.22}, "gap": 4.18}, "one-shot HSE06": {"top": {"ionisation_energy": 8.17, "electron_affinity": 2.78}, "bottom": {"ionisation_energy": 8.17, "electron_affinity": 2.78}, "gap": 5.39}}, "about_the_sites": "Coordinations are Hoppe's effective ones, with their weighted bond lengths, and charges are Bader's. A vacancy's place is the undoped film's O site that is left over when the others are paired with the doped film's anions. Those often move so that two or more sites share the vacancy, and another of them, a few Å away, could then as well have been given.", "with_the_dopants": {"in the top layer": {"search": "PET-MAD relaxed 806 starts, of which 0 left the phase, and r²SCAN+rVV10 relaxed 3. Of PET-MAD's starts, 10 came from the forms that like dopants or hosts take. The others ended +0.07 and +0.09 eV from this one.", "r²SCAN+rVV10_change_in_the_bonds_far_from_them_A": 0.01, "that_change_in_each_layer_from_the_top_A": [0.59, 0.11, 0.04, 0.02, 0.01, 0.0], "solution_energy_eV_per_In": {"r²SCAN+rVV10": -0.011, "r²SCAN": 0.033, "PBEsol": -0.02, "LDA": -0.117, "one-shot HSE06": 0.008, "methods_agree_on_the_sign": "no"}, "change_from_the_undoped_film_in_the_top's_vacuum_over_the_bottom's_eV": {"r²SCAN+rVV10": -0.08, "r²SCAN": -0.08, "PBEsol": -0.06, "LDA": -0.05}, "the_film's_own_edges_eV": {"r²SCAN+rVV10": {"top": {"ionisation_energy": 7.33, "electron_affinity": 4.34}, "bottom": {"ionisation_energy": 7.4, "electron_affinity": 4.41}, "gap": 2.99}, "one-shot HSE06": {"top": {"ionisation_energy": 8.1, "electron_affinity": 4.02}, "bottom": {"ionisation_energy": 8.17, "electron_affinity": 4.09}, "gap": 4.08}}, "r²SCAN+rVV10_sites": [{"what": "In", "depth_under_the_top_layer_A": 0.17, "coordination": 4.8, "bond_A": 2.109, "bader_charge_e": 1.93}, {"what": "In", "depth_under_the_top_layer_A": 0.09, "distances_to_those_before_A": [3.83], "coordination": 3.7, "bond_A": 2.049, "bader_charge_e": 1.85}, {"what": "O vacancy", "depth_under_the_top_layer_A": -1.13, "distances_to_those_before_A": [2.3, 3.0]}]}, "in the second layer": {"search": "PET-MAD relaxed 826 starts, of which 0 left the phase, and r²SCAN+rVV10 relaxed 7. Of PET-MAD's starts, 30 came from the forms that like dopants or hosts take. The others ended +0.10, +0.56, +0.73, +0.84, +0.94 and +1.11 eV from this one.", "r²SCAN+rVV10_change_in_the_bonds_far_from_them_A": 0.04, "that_change_in_each_layer_from_the_top_A": [0.92, 0.52, 0.12, 0.06, 0.04, 0.02], "solution_energy_eV_per_In": {"r²SCAN+rVV10": 0.493, "r²SCAN": 0.47, "PBEsol": 0.431, "LDA": 0.484, "one-shot HSE06": 0.415, "methods_agree_on_the_sign": "yes"}, "change_from_the_undoped_film_in_the_top's_vacuum_over_the_bottom's_eV": {"r²SCAN+rVV10": -0.04, "r²SCAN": -0.03, "PBEsol": -0.04, "LDA": -0.04}, "the_film's_own_edges_eV": {"r²SCAN+rVV10": {"top": {"ionisation_energy": 7.38, "electron_affinity": 4.31}, "bottom": {"ionisation_energy": 7.41, "electron_affinity": 4.34}, "gap": 3.07}, "one-shot HSE06": {"top": {"ionisation_energy": 8.15, "electron_affinity": 3.97}, "bottom": {"ionisation_energy": 8.18, "electron_affinity": 4.0}, "gap": 4.18}}, "r²SCAN+rVV10_sites": [{"what": "In", "depth_under_the_top_layer_A": 2.42, "coordination": 5.2, "bond_A": 2.178, "bader_charge_e": 1.95}, {"what": "In", "depth_under_the_top_layer_A": 2.16, "distances_to_those_before_A": [4.83], "coordination": 5.8, "bond_A": 2.206, "bader_charge_e": 2.01}, {"what": "O vacancy", "depth_under_the_top_layer_A": -1.02, "distances_to_those_before_A": [3.86, 4.65]}]}, "in the middle": {"search": "PET-MAD relaxed 825 starts, of which 33 left the phase, and r²SCAN+rVV10 relaxed 3. Of PET-MAD's starts, 29 came from the forms that like dopants or hosts take. The others ended +0.11 and +0.13 eV from this one.", "r²SCAN+rVV10_change_in_the_bonds_far_from_them_A": 0.04, "that_change_in_each_layer_from_the_top_A": [0.02, 0.05, 0.19, 0.3, 0.1, 0.05], "solution_energy_eV_per_In": {"r²SCAN+rVV10": 1.043, "r²SCAN": 1.023, "PBEsol": 1.001, "LDA": 1.043, "one-shot HSE06": 1.012, "methods_agree_on_the_sign": "yes"}, "change_from_the_undoped_film_in_the_top's_vacuum_over_the_bottom's_eV": {"PBEsol": -0.47, "LDA": -0.47}, "the_film's_own_edges_eV": {"r²SCAN+rVV10": {"top": {"ionisation_energy": 6.9, "electron_affinity": 3.96}, "bottom": {"ionisation_energy": 7.41, "electron_affinity": 4.47}, "gap": 2.94}, "one-shot HSE06": {"top": {"ionisation_energy": 7.67, "electron_affinity": 3.59}, "bottom": {"ionisation_energy": 8.18, "electron_affinity": 4.1}, "gap": 4.08}}, "r²SCAN+rVV10_sites": [{"what": "In", "depth_under_the_top_layer_A": 8.12, "coordination": 5.9, "bond_A": 2.158, "bader_charge_e": 1.95}, {"what": "In", "depth_under_the_top_layer_A": 7.74, "distances_to_those_before_A": [3.87], "coordination": 5.3, "bond_A": 2.142, "bader_charge_e": 1.94}, {"what": "O vacancy", "depth_under_the_top_layer_A": 7.33, "distances_to_those_before_A": [2.17, 2.12]}]}}, "r²SCAN+rVV10_structure_with_the_dopants_in_the_top_layer": {"cell_A": [[10.174, 0.0, 0.0], [0.0, 5.183, 0.0], [0.0, 0.0, 29.3]], "fractional_positions": {"O": "0.6976 0.7457 0.7605; 0.5236 0.2307 0.7560; 0.9541 0.1913 0.7515; 0.4204 0.6849 0.7063; 0.9210 0.7086 0.6990; 0.2305 0.2434 0.6865; 0.7307 0.2722 0.6843; 0.1803 0.7365 0.6711; 0.6887 0.7763 0.6697; 0.4878 0.2870 0.6592; 0.9877 0.2868 0.6506; 0.4560 0.8136 0.6151; 0.9580 0.8026 0.6103; 0.2688 0.2511 0.5954; 0.7694 0.2568 0.5921; 0.2270 0.7388 0.5834; 0.7238 0.7463 0.5824; 0.5364 0.1910 0.5642; 0.0437 0.1695 0.5616; 0.4966 0.6843 0.5246; 0.9953 0.6730 0.5238; 0.3126 0.2424 0.5046; 0.8122 0.2420 0.5030; 0.2663 0.7548 0.4942; 0.7667 0.7534 0.4932; 0.5818 0.3176 0.4737; 0.0847 0.3206 0.4728; 0.5378 0.8175 0.4349; 0.0374 0.8203 0.4349; 0.3531 0.2575 0.4152; 0.8532 0.2566 0.4144; 0.3084 0.7451 0.4034; 0.8087 0.7453 0.4029; 0.6230 0.1825 0.3845; 0.1241 0.1802 0.3844; 0.0796 0.6779 0.3443; 0.5800 0.6798 0.3442; 0.3870 0.2323 0.3274; 0.8871 0.2323 0.3270; 0.3521 0.7461 0.3100; 0.8523 0.7461 0.3095; 0.1540 0.2960 0.2964; 0.6539 0.2961 0.2963; 0.1229 0.8023 0.2510; 0.6224 0.8027 0.2509; 0.3958 0.2904 0.2398; 0.8958 0.2903 0.2395", "Hf": "0.8123 0.9817 0.7256; 0.5962 0.5173 0.7204; 0.3318 0.5432 0.6417; 0.8361 0.5440 0.6384; 0.1168 0.0244 0.6271; 0.6171 0.0505 0.6253; 0.3763 0.9562 0.5514; 0.8786 0.9543 0.5495; 0.1589 0.4530 0.5370; 0.6598 0.4591 0.5359; 0.4188 0.5420 0.4615; 0.9204 0.5396 0.4606; 0.2021 0.0414 0.4473; 0.7016 0.0423 0.4469; 0.4631 0.9541 0.3712; 0.9635 0.9547 0.3709; 0.2425 0.4555 0.3582; 0.7426 0.4559 0.3578; 0.5071 0.5334 0.2788; 0.0072 0.5326 0.2787; 0.2754 0.0444 0.2707; 0.7753 0.0446 0.2705", "In": "0.3889 0.0649 0.7154; 0.0645 0.4397 0.7126"}}, "notes_on_the_results": {"doubts": ["With the host's own atoms put back, the film with the dopants in the second layer relaxes in PET-MAD to 0.92 eV over the undoped film, so its values probably include a lasting rearrangement of the host.", "With the dopants in the second layer, the O vacancy has ended at or partly at the top face, so the values there include its own segregation."]}, "run_times": ["a crystal's r²SCAN+rVV10 relaxation in VASP, with steps from PET-MAD (12 atoms): 473 s on 16 vCPUs (AMD EPYC).", "a search of the faces with the learned potential PET-MAD, 4 runs (36 to 72 atoms): 132 to 349 s each on 16 vCPUs (AMD EPYC, Intel Xeon).", "a film's r²SCAN+rVV10 relaxation in VASP, with steps from PET-MAD, 20 runs (36 to 72 atoms): 607 to 2,905 s each on 16 vCPUs (AMD EPYC, Intel Xeon).", "a search of the dopants' sites with the learned potential PET-MAD, 12 runs (71 atoms): 218 to 446 s each on 32 vCPUs (AMD EPYC, Intel Xeon).", "a search of the dopants' sites with the learned potential PET-MAD, 14 runs (71 atoms): 14 to 148 s each on 8 vCPUs (AMD EPYC, Intel Xeon).", "a film's single points in VASP, in r²SCAN+rVV10, r²SCAN, PBEsol and the LDA, with Bader's charges by critic2, 4 runs (71 to 72 atoms): 1,277 to 2,292 s each on 16 vCPUs (AMD EPYC, Intel Xeon).", "a film's one-shot HSE06 single point in VASP, after one in r²SCAN+rVV10, 4 runs (71 to 72 atoms): 592 to 1,553 s each on 16 vCPUs (AMD EPYC, Intel Xeon).", "a crystal's single points in VASP, in r²SCAN+rVV10, r²SCAN, PBEsol and the LDA, with Bader's charges by critic2 (24 atoms): 471 s on 8 vCPUs (AMD EPYC).", "a crystal's one-shot HSE06 single point in VASP, after one in r²SCAN+rVV10, 2 runs (24 to 40 atoms): 163 to 1,296 s each on 16 vCPUs (AMD EPYC).", "a crystal's r²SCAN+rVV10 relaxation in VASP, with steps from PET-MAD (40 atoms): 2,114 s on 32 vCPUs (Intel Xeon).", "a crystal's single points in VASP, in r²SCAN+rVV10, r²SCAN, PBEsol and the LDA, with Bader's charges by critic2 (40 atoms): 1,266 s on 32 vCPUs (AMD EPYC).", "a crystal's single points in VASP, in r²SCAN+rVV10, r²SCAN, PBEsol and the LDA, with Bader's charges by critic2 (12 atoms): 176 s on 16 vCPUs (AMD EPYC).", "a crystal's one-shot HSE06 single point in VASP, after one in r²SCAN+rVV10 (12 atoms): 135 s on 8 vCPUs (AMD EPYC)."]}